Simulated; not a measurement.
{"formula": "Li2LaGdF8", "space_group": "I-4", "property": "Bader charges", "method": {"name": "r²SCAN, with Bader's analysis of the density", "program": "our DFT code", "known_error": "In our tests on over 100 crystals, our DFT code's and VASP's mean charges of an element differed by 0.01 e in the median, and by about 0.3 e at most, in perchlorates, where our DFT code's match a calculation with all the electrons."}, "notes": ["A Bader charge is not an oxidation state: in a salt it's usually smaller, and in an alloy it also counts how the atoms share the space.", "Our own script averages the atoms' charges, and gives any maximum of the density on a bond between two like atoms of a non-metal or metalloid to those atoms.", "The remaining notes are on the crystal's structure and ground state.", "The gap of a halide in r²SCAN is typically 25 to 35% too narrow, by our tests.", "r²SCAN can choose the wrong magnetic order, or give one to a crystal that really has none."], "caution": "The crystal's structure or ground state is in some doubt; see the notes after the results.", "structure": {"cell": {"a": 5.263, "c": 11.291}, "sites": [["Li", "2a", 0, 0, 0], ["Li", "2c", 0, 0.5, 0.25], ["La", "2b", 0, 0, 0.5], ["Gd", "2d", 0, 0.5, 0.75], ["F", "8g", 0.1469, 0.2758, 0.9166], ["F", "8g", 0.1635, 0.7764, 0.3258]], "relaxed_in": "r²SCAN", "starting_structure": "a calculated one from the Alexandria database"}, "values": {"mean_charges_e": {"Li": 0.92, "La": 2.38, "Gd": 2.36, "F": -0.82}, "mean_basin_volumes_Å3": {"Li": 3.1, "La": 17.4, "Gd": 13.6, "F": 14.9}}, "ground_state": {"method": "r²SCAN", "program": "our DFT code", "energy_above_hull_meV_per_atom": 25, "magnetic_order": "ferromagnetic", "kind_of_order_is_decided_in_this_method": false}, "notes_on_the_results": {"notes": ["The remaining notes are on the crystal's structure and ground state.", "The magnetic order is undecided, since the lowest states are too close to rank with confidence."]}, "run_times": {"this_property": ["Our DFT code, r²SCAN single point with Bader charges (12 atoms, 256 k-points, spin-polarised): 2.1 min on 4 vCPUs (Intel Xeon)."]}}